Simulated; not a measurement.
{"formula": "InAlSb2", "space_group": "R3m", "property": "refractive index and optical absorption", "method": {"name": "r²SCAN+rVV10 by independent particles, moved to HSE06's gap, without excitons, local fields, phonons or spin–orbit coupling", "program": "dft", "known_error": "In our tests on 54 crystals with direct gaps over 1.2 eV, it missed the refractive index measured below the gap by 3% on average, while Abbe numbers were about a quarter too high, and absorption near the edge was often only half the measured."}, "notes": ["If p, d or f levels of Sb form a band edge, spin–orbit coupling mixes them, which can shrink the spread between polarisations.", "The onsets share the error of HSE06's gap. In our tests on 150 semiconductors to which it gave 1 to 4 eV, HSE06 missed the measured gap by 0.3 eV on average, and was up to about 1 eV too narrow in ionic ones.", "The remaining notes are on the crystal's structure and ground state.", "Without spin–orbit coupling, a narrow gap in r²SCAN+rVV10 of a compound of Sb, Te, Hg or Tl can be too wide as well as too narrow.", "With spin–orbit coupling a gap in r²SCAN+rVV10 is usually too narrow, so it needn't be nearer the real one than the gap without."], "caution": "Some of these results are doubtful; see the notes after them.", "values": {"refractive_index_at_long_wavelengths": 3.39, "electronic_permittivity": 11.5, "refractive_index_at_589_nm": 4.34, "refractive_index_at_589_nm_by_polarisation": {"across c": 4.32, "along c": 4.38}, "birefringence_at_long_wavelengths": 0.023, "birefringence_at_589_nm": 0.065, "abbe_number": null, "onset_of_direct_absorption_at_1_per_μm_eV": 1.27, "onset_above_band_gap_eV": 0.1, "onset_of_direct_absorption_at_10_per_μm_eV": 2.22, "direct_absorption_at_589_nm_per_μm": 6.9, "efficiency_of_an_ideal_solar_cell_0.5_μm_thick_by_direct_absorption_percent": 29.4}, "structure": {"cell": {"a": 4.48, "c": 21.959}, "sites": [["In", "3a", 0, 0, 0], ["Al", "3a", 0, 0, 0.4989], ["Sb", "3a", 0, 0, 0.1285], ["Sb", "3a", 0, 0, 0.6199]], "relaxed_in": "r²SCAN+rVV10", "starting_structure": "a calculated one from the Alexandria database"}, "ground_state": {"method": "r²SCAN+rVV10", "program": "dft", "energy_above_hull_meV_per_atom": 15, "magnetic_order": "none"}, "notes_on_the_results": {"notes": ["Every transition is moved up by 0.23 eV, which makes the least direct gap 1.17 eV, as in HSE06. That is also its band gap.", "The transition across r²SCAN+rVV10's least direct gap, at Γ, is allowed: its Kane energy 2|p|²/m is 10.07 eV, as a mean over polarisations (15 across c and 0.00 along c). That is summed over the 2 transitions within about 0.03 eV of the lowest.", "Some polarisation reaches 1 per μm at 1.22 eV, and at 1.41 eV all of them do, a spread of 0.19 eV. By axis, it is first reached at 1.22 eV across c and 1.41 eV along c.", "Up to 8 eV, the mean ε₂, smoothed, has a peak of 28 at 4.0 eV.", "Light of 589 nm lies above the direct gap, so the index there is the real part of a complex one, which we haven't tested and which can change fast with the wavelength. The mean index rises by 0.1821 from 656 to 486 nm, for an Abbe number of 18.4, which doesn't count, since the crystal absorbs at or near those wavelengths.", "Sunlight (AM1.5G) offers 41.5 mA/cm² above the band gap of 1.17 eV, of which a film 500 nm thick on a mirror, with no reflection at its front, absorbs 36.6. With only the radiative loss of a perfect absorber with that gap, a film's efficiency would be 29.4%.", "Spin–orbit coupling, which is left out, narrows the least direct gap by 0.25 eV, and may move the onsets by as much. The absorption at 589 nm could then be much stronger.", "The remaining notes are on the crystal's structure and ground state.", "The crystal lies 15 meV per atom above another structure of this formula, one from Alexandria in space group I-42d."]}, "run_times": {"this_property": ["HSE06 single point with band energies (4 atoms, 108 k-points, bands at 1 k-point): 12 s on 16 vCPUs (AMD EPYC).", "r²SCAN+rVV10 single point with independent-particle optics, 2 runs (4 atoms, 256 k-points): 12 s (1 k-point for the optics, 8 empty bands) and 2.8 min (23 empty bands) on 4 vCPUs (AMD EPYC).", "Together these used 15 vCPU-minutes."]}}